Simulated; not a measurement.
{"formula": "FeCr2O4", "space_group": "Fd-3m", "property": "relaxed structure and ground state", "method": {"name": "PBEsol", "program": "VASP 6.6.1", "in_general": "The crystal is relaxed with density functional theory in VASP, a plane-wave PAW code, using PBEsol, a GGA functional, with spin. DFT starts from a learned potential's guess (PET-MAD or PET-OMat) where that lies near the starting structure, and from the starting structure too where the guess goes far. A few collinear magnetic orders are tried wherever a moment survives, and the relaxation keeps the starting symmetry unless such an order lowers it. All this is at 0 K, for perfectly ordered crystals, without zero-point energy, spin–orbit coupling, a Hubbard U or long-range dispersion forces. VASP gives the energies, forces and stresses, and our own optimiser moves the atoms and the cell, with the stress corrected for the finite cutoff.", "caveats": ["The ground state's runs didn't search the filling of the open d or f shell, so a state of lower energy, perhaps with a gap, may have been missed."]}, "caution": "Some of these results are doubtful; see the notes after them.", "structure": {"origin_choice": 2, "cell": {"a": 8.258}, "sites": [["Fe", "8a", 0.125, 0.125, 0.125], ["Cr", "16d", 0.5, 0.5, 0.5], ["O", "32e", 0.2604, 0.2604, 0.2604]], "relaxed_in": "PBEsol", "starting_structure": "a measured one from the Crystallography Open Database", "before_relaxation": {"space_group": "Fd-3m", "origin_choice": 2, "cell": {"a": 8.376}, "sites": [["Fe", "8a", 0.125, 0.125, 0.125], ["Cr", "16d", 0.5, 0.5, 0.5], ["O", "32e", 0.2627, 0.2627, 0.2627]]}}, "values": {"volume_Å3_per_atom": 10.06, "density_g_per_cm3": 5.28, "formation_energy_eV_per_atom": -1.708, "band_gap_eV": 0.0, "magnetic_order": "ferrimagnetic", "net_spin_moment_μB_per_formula_unit": 1.0, "largest_atomic_spin_moment_μB": 3.02}, "measured": ["Measured at an unlisted temperature: a = 8.376 Å (Lenaz et al., Physics and Chemistry of Minerals, 2004; COD 9007325). The relaxed volume is 4.2% smaller. In the measured cell, the relaxed fractional coordinates put every atom within 0.04 Å of its measured place."], "notes_on_the_results": {"notes": ["Relaxed FeCr₂O₄: space group Fd-3m, 14 atoms in the primitive cell, 10.06 Å³ per atom, 5.28 g/cm³", "Neighbours: Fe has 4 O at 1.94 Å [FeO₄ tetrahedron]. Cr has 6 O at 1.98 Å [CrO₆ octahedron, angles 85 to 95°]. O has 1 Fe at 1.94 Å and 3 Cr at 1.98 Å. The shortest Cr–Cr distance is 2.92 Å, Fe–Cr 3.42 Å and Fe–Fe 3.58 Å.", "Formation energy: −1.708 eV per atom, from hcp Fe (space group P6_3/mmc, antiferromagnetic in PBEsol, unlike the real metal; PBEsol puts this form 36 meV per atom lower than bcc Fe), bcc Cr (space group Im-3m) and O₂ molecules.", "Magnetism: ferrimagnetic, with a net moment of 1.00 μB per formula unit (μ₀M = 0.166 T). Spins are opposed in half of the Cr–Cr pairs at 2.92 Å and in 3/4 of the Cr–Fe pairs at 3.42 Å. The moments within atomic spheres, whose radii are about 0.4 of each atom's shortest bond and so grow with it, are Fe 3.02; Cr 2.25 and −2.27; O 0.06 μB.", "This is the lowest state found from 20 collinear starts. On the structure relaxed from parallel spins, rougher runs with fewer k-points give the states these energies in meV per Fe or Cr atom, by the share of pairs that are opposed: Cr opposed to Fe (none of Cr–Cr at 2.94 Å, all of Cr–Fe at 3.45 Å and none of Fe–Fe at 3.61 Å), −149; this order (half of Cr–Cr at 2.94 Å, 3/4 of Cr–Fe at 3.45 Å and none of Fe–Fe at 3.61 Å), −146; 2/3 of Cr–Cr at 2.94 Å, half of Cr–Fe at 3.45 Å and none of Fe–Fe at 3.61 Å, −117; parallel, 0. With each relaxed and with the full k-points, this state lies 161 meV per Fe or Cr atom below parallel spins. The order that is lowest in the list ends 7.6 meV per Fe or Cr atom above this one. The list leaves out further states, from −115 up.", "The Fe ions lie on a symmetry axis with their d level partly filled. Uniform strains that split it led to no clearly lower state, but no run started from a Jahn–Teller distortion that alternates from ion to ion. So PBEsol could have missed a gap that needs such a distortion, or an order of the orbitals or charges.", "This order strains the crystal by up to 1.9% and shifts atoms by up to 0.01 Å, which is averaged out in the structure above. Before that averaging, Fe has 4 O (1 at 1.92 and 3 at 1.94 Å).", "Band gap (PBEsol): none, so it is a metal. The density of states at the Fermi level, averaged over about 0.1 eV, is 0.77 per eV per atom. Its spin polarisation is 100%, in favour of the minority spin. It is a half-metal: the majority spin has a gap of 1.44 eV, with the Fermi level 0.91 eV above the gap's lower edge."]}, "run_times": {"this_calculation": ["VASP, PBEsol single point, 26 runs (14 atoms): from 28 s (5×5×5 k-mesh, light settings) to 3.7 min (7×7×7 k-mesh, spin-polarised) on 16 vCPUs, summing to 47 min.", "VASP, PBEsol single point, 3 runs (28 atoms, 64 k-points, spin-polarised, light settings): 2.1 to 5.5 min each on 32 vCPUs (Intel Xeon), summing to 13 min.", "The learned potential PET-OMat, finite-difference Hessian to precondition DFT's relaxation, 4 runs: from 10 s (14 atoms) to 16 s (28 atoms) on 4 vCPUs (AMD EPYC), summing to 49 s.", "VASP, PBEsol relaxation, 3 runs (14 atoms, 5×5×5 k-mesh, spin-polarised): from 2.6 min (4 steps) to 6.2 min (5 steps) on 16 vCPUs (AMD EPYC), summing to 13 min.", "VASP, PBEsol relaxation (28 atoms, 64 k-points, spin-polarised, 4 steps): 24 min on 32 vCPUs (Intel Xeon).", "VASP, PBEsol single point with band energies, 3 runs (14 atoms, 7×7×7 k-mesh, spin-polarised): from 5.2 min (bands at 15 k-points) to 19 min (bands at 166 k-points) on 16 vCPUs (AMD EPYC), summing to 36 min.", "Together these used 45 vCPU-hours."]}}